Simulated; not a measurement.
{"property": "binding of a point defect to a dislocation", "host": "SiC", "host_structure": "4H", "dislocation": "threading edge (a-type) dislocation", "burgers_vector": "1/3⟨11-20⟩, 3.08 Å long", "line": "[0001]", "glide_plane": "{1-100}", "form": "a bonding from a further search", "defect": "interstitial N", "series": ["Interstitials at the threading edge (a-type) dislocation in 4H-SiC, by defect", "Interstitial N at the dislocations of 4H-SiC, by dislocation"], "definition": "The defect's energy in the perfect crystal less that at its best place found at the core, each over the same cell without it, so that a positive value means attraction. The defect is defined by the atoms added and removed, and may take any shape. The main value has the Fermi level at the middle of each method's own gap, and on each side the charge that HSE06 makes stable there, among those found. The cores' own bands keep their filling.", "cell": "A periodic cell of 480 atoms, 10.1 Å long along the line, has two straight dislocations of opposite sign. Each lies 14 Å from the nearest other, and the cell was strained to cancel its mean stress, except along the line. One dislocation takes the defect.", "method": "Plane-wave PAW DFT in our DFT code, at 0 K, with no vibrations or spin–orbit coupling. Every run has a cutoff of 330 eV (the middle of its fade, and below the program's default for many elements) and Gaussian smearing of 0.01 eV. r²SCAN relaxed the structures, at its own lattice. The values in HSE06 and a dielectric-dependent r²SCAN hybrid (15.1% exact exchange, which is 1/ε∞ in r²SCAN) are single points on those. Each supercell's energy follows our DFT code's search for lower electronic states, magnetic ones included. The reference is a perfect supercell of 480 atoms with the same length along the line. Forces are under 0.02 eV/Å, at the k-point (¼, ¼, ¼). Charged cells have Kumagai and Oba's correction, with r²SCAN's static permittivity (a mean of 10.0), and the two cells are aligned by the potential at the atoms farthest from the cores. A charge counts only where our own test finds its carriers bound to the defect, and not spread through the cell or along a core. A carrier that only a hybrid's own relaxation would trap is missed.", "search": "At the core the learned potential PET-MAD made 96 relaxations, from unlike hollows and other places and from random leaps. At each charge of the main search another learned potential relaxed 76 starts. In 120 more in all, the interstitial had changed places with a near atom. DFT relaxed 10 structures: the lowest of those, and at other charges its own lowest and some with a bond opened. The perfect crystal was searched likewise, with 25 in DFT.", "known_errors": "This kind of calculation missed its small check against measurements. In Si, r²SCAN binds neutral O 44% and neutral B 90% more strongly than measured, and neutral Au 53% more weakly, though measurements average over sites. A weaker check of sites, mostly against images of nitride alloys, passed with 9 of 10: in eight cases in GaN, AlN and diamond (four from one experiment) r²SCAN puts the solute on the observed side of the core, as its size alone would, and in GaN it picks the dislocation that gathers more Al, but not the one that gathers more Mg. Binding energies in other hosts, and the charge levels, are unchecked. In 15 repeats, a cell with 1.8 times the atoms changed r²SCAN's binding by 0.025 eV (3%) on average, and by up to 0.08 eV (20%) for a charged dopant in GaAs. In 5, a longer line changed it by 0.016 eV (1%) on average. In 29 random cases, two searches from different seeds, one twice as wide and neither with exchanges of atoms, gave main values within 0.05 eV in 25. For a vacancy and an interstitial in SiC they differed by 0.6 and 0.7 eV (19 and 66%). In 6 cases the energy at some charge differed by over 0.1 eV, so the other charges and the levels are less sure. On 67 bindings in 14 semiconductors, r²SCAN in VASP differed by 0.024 eV (2%) on average, and at most by 0.18 eV (43%), for Cu in InP. That leaves out five in which VASP ended in another spin state, and those in which it gave no value. In 58 tests of r²SCAN, PBEsol and RPBE on small cells, these settings gave forces within 0.5% of those at 600 eV with the default cores.", "doubts": ["Some of these results are doubtful; see the notes after them."], "charge": {"at_the_core": 0, "in_the_perfect_crystal": 0}, "binding_energy_eV": {"r²SCAN": 7.1, "HSE06": 7.1, "dielectric-dependent r²SCAN hybrid": 7.27}, "agreement": "All find attraction. They span 0.17 eV, or 2% of their mean size.", "by_charge": {"+3": {"r²SCAN at the core": "changes the other dislocation's bonds, probably by passing carriers to it", "r²SCAN in the perfect crystal": "4 Si at 1.87–1.93 Å, 0.0 μB"}, "+2": {"r²SCAN at the core": "not calculated", "r²SCAN in the perfect crystal": "4 Si at 1.88–1.92 Å, 1.0 μB"}, "+1": {"r²SCAN at the core": "3 Si at 1.71–1.76 Å, 0.0 μB, but not stable while the clean core is neutral, so the core itself may hold these carriers", "r²SCAN in the perfect crystal": "1 C + 2 Si at 1.32–1.77 Å, 0.0 μB"}, "0": {"r²SCAN at the core": "3 Si at 1.71–1.75 Å, 1.0 μB", "r²SCAN in the perfect crystal": "1 C + 2 Si at 1.38–1.71 Å, 1.0 μB", "binding_eV": {"r²SCAN": 7.1, "HSE06": 7.1}}, "−1": {"r²SCAN at the core": "3 Si at 1.70–1.75 Å, 0.0 μB", "r²SCAN in the perfect crystal": "1 C + 1 Si at 1.43–1.63 Å, 0.0 μB", "binding_eV": {"r²SCAN": 7.42, "HSE06": 7.38}}, "−3": {"r²SCAN at the core": "changes the other dislocation's bonds, probably by passing carriers to it", "r²SCAN in the perfect crystal": "leaves electrons in a band"}}, "charge_levels": {"about": "Transitions between the charges that count, in eV above the perfect crystal's valence edge, so with no shallow, hydrogen-like ones. HSE06 has only the charges that r²SCAN makes stable in or near its gap, at the core or in the crystal. The core's are given only within the window in which the clean core stays neutral, as judged by the clean array's bands and by opening or forming a bond to trap two carriers, with like trials of one. Here it's narrowed by a deeper trap, which separate runs found by relaxing a guest's charged form without the guest.", "r²SCAN": {"crystal's_gap": 2.61, "in_the_perfect_crystal": {"+3/+2": 0.24, "+2/+1": 0.25, "+1/0": 0.54, "0/−1": 1.74}, "window": [0.69, 1.22], "at_the_core": "none found", "binding_eV_with_the_Fermi_level_at_the_window's_ends": [7.1, 7.1]}, "HSE06": {"crystal's_gap": 3.14, "in_the_perfect_crystal": {"+3/+1": 0.56, "+1/0": 0.92, "0/−1": 2.06}, "window": [0.97, 1.71], "at_the_core": "none found", "binding_eV_with_the_Fermi_level_at_the_window's_ends": [7.1, 7.1]}}, "structures_in_r²SCAN": {"about": "Of the main states. Atoms are given in Å from the guest, with z along the line, and at the core y normal to {1-100}. The crystal's nearest neighbours are 1.89 Å apart. An interstitial's clean site is the six nearest atoms of the clean cell. A Löwdin charge depends on its basis, and suits only a comparison of the two places.", "clean_core": {"period_ang": 10.08, "in_10.08_ang_of_line": {"rings_of_3_4_5_or_7_atoms": {"4": 1, "5": 2, "7": 2}, "atoms_without_their_four_usual_neighbours": {"C bonded to 1 C and 3 Si": 2, "C bonded to 3 Si": 3, "Si bonded to 3 C": 3, "Si bonded to 3 C and 1 Si": 2}}, "shortest_and_longest_bonds_ang": {"Si–C": [1.74, 2.07], "Si–Si": [2.21, 2.21], "C–C": [1.63, 1.63]}, "least_and_greatest_bond_angle_deg": [81, 135]}, "at_the_core": {"ang_from_the_core's_middle": 2.2, "side": "the extra half-plane's (compressed)", "clean_site's_Voronoi_volume_percent_over_the_crystal's": 1.0, "electron's_potential_energy_at_the_clean_site_over_the_far_atoms'_eV": 0.48, "nearest_atoms": "3 Si at 1.71–1.75 Å", "host_atoms_that_moved_over_0.3_bonds": 1, "Lowdin_charge_e": -0.99, "moment_added_to_the_cell_muB": 1.0, "guest's_Hirshfeld_moment_muB": 0.01, "atoms": ["N 0.00 0.00 0.00", "Si 1.45 0.65 0.62", "Si -1.43 0.72 0.61", "Si -0.15 -0.24 -1.72", "C -0.97 -2.00 -1.64", "C -2.79 -0.28 -0.09", "C 1.52 2.37 -0.03", "C 2.78 -0.45 -0.01", "C -1.49 2.43 -0.05", "C -1.40 0.71 2.45", "C 1.36 0.56 -2.52", "C 1.47 0.68 2.47", "Si -2.19 -1.99 0.32", "C -1.44 0.72 -2.58", "Si 0.02 3.26 0.60", "Si 2.39 -2.21 0.63", "C 0.91 -3.20 0.02", "Si 1.48 2.32 -1.91", "Si 2.74 -0.45 -1.90", "Si -1.02 -1.00 3.07"]}, "in_the_perfect_crystal": {"nearest_atoms": "1 C + 2 Si at 1.38–1.71 Å", "host_atoms_that_moved_over_0.3_bonds": 1, "Lowdin_charge_e": -0.73, "moment_added_to_the_cell_muB": 1.0, "guest's_Hirshfeld_moment_muB": 0.1, "relaxation_volume_from_the_cell's_pressure_ang3": 11.4, "atoms": ["N 0.00 0.00 0.00", "C 0.99 0.57 0.78", "Si 0.41 0.24 -1.62", "Si -1.20 -0.70 1.00", "C -1.11 -0.64 -2.20", "Si 0.64 2.27 1.20", "Si 2.29 -0.59 1.20", "C -2.66 0.28 0.43", "C -1.08 -2.45 0.43", "C 0.53 2.06 -2.06", "C 2.06 -0.57 -2.06", "Si -2.59 0.29 -1.47", "Si -1.04 -2.39 -1.47", "C -0.99 -0.57 2.89", "C -0.97 2.95 0.49", "C 2.07 -2.33 0.49"]}}, "notes_on_the_results": {"doubts": ["With the guest taken out again, the dislocation relaxed up to 1.12 eV below the clean cell in r²SCAN. In every method such a fall is taken off the binding of each state whose core has changed in that way, which for the main one is 1.12 eV in r²SCAN, 1.22 eV in HSE06 and 1.09 eV in the dielectric-dependent r²SCAN hybrid. A state that is only about halfway there is unsure by the whole fall, and a level includes any difference between its two charges' falls.", "In r²SCAN the clean cell would itself take up charge at that Fermi level, so the neutral line isn't the true reference there.", "The cell's two cores are bonded differently, and the defect's has more dangling bonds than the other, so a better rebuilt core would probably bind less."]}, "run_times": ["r²SCAN relaxation of the host alone in the dipole's cell, with a search for lower electronic states, in our DFT code (480 atoms): 604 s on 16 vCPUs (AMD EPYC).", "a search of a defect's sites and shapes, with the learned potential PET-MAD, 2 runs (480 atoms): 430 to 548 s each on 16 vCPUs (AMD EPYC, Intel Xeon).", "r²SCAN relaxation of the defect in the dipole's cell, with a search for lower electronic states, in our DFT code, 10 runs (481 atoms): 17 to 61 s each on one H100.", "relaxations with a learned potential, and not DFT, 19 runs (481 atoms): 6 to 29 s each on one shared H100.", "r²SCAN relaxation of the host after the guest has left, in the dipole's cell, with a search for lower electronic states, in our DFT code, 3 runs (480 atoms): 16 to 20 s each on one H100.", "HSE06 single point of the defect in the dipole's cell, with a search for lower electronic states, in our DFT code, 3 runs (481 atoms): 23 to 27 s each on one H100.", "HSE06 single point of the host alone in the dipole's cell, with a search for lower electronic states, in our DFT code (480 atoms): 24 s on one H200.", "HSE06 single point of the host after the guest has left, in the dipole's cell, with a search for lower electronic states, in our DFT code (480 atoms): 24 s on one H100.", "r²SCAN relaxation of carriers that the clean core traps, in the dipole's cell, with a search for lower electronic states, in our DFT code, 13 runs (480 atoms): 650 to 3,974 s each on 16 vCPUs (AMD EPYC, Intel Xeon).", "HSE06 single point of carriers that the clean core traps, in the dipole's cell, with a search for lower electronic states, in our DFT code, 2 runs (480 atoms): 26 to 27 s each on one H200.", "HSE06 single point of carriers that the clean core traps, in the dipole's cell, with a search for lower electronic states, in our DFT code, 4 runs (480 atoms): 965 to 1,802 s each on 16 vCPUs (AMD EPYC, AMD EPYC 9755, Intel Xeon).", "r²SCAN relaxation of the host after the guest has left, in the dipole's cell, with a search for lower electronic states, in our DFT code (480 atoms): 831 s on 16 vCPUs (Intel Xeon).", "dielectric-dependent r²SCAN hybrid single point of the defect in the dipole's cell, with a search for lower electronic states, in our DFT code (481 atoms): 30 s on one H100.", "dielectric-dependent r²SCAN hybrid single point of the host alone in the dipole's cell, with a search for lower electronic states, in our DFT code (480 atoms): 31 s on one H200.", "dielectric-dependent r²SCAN hybrid single point of the host after the guest has left, in the dipole's cell, with a search for lower electronic states, in our DFT code (480 atoms): 35 s on one H100.", "r²SCAN relaxation of the host alone in the perfect supercell, with a search for lower electronic states, in our DFT code (480 atoms): 204 s on 16 vCPUs (AMD EPYC).", "r²SCAN relaxation of the defect in the perfect supercell, with a search for lower electronic states, in our DFT code, 25 runs (481 atoms): 17 to 91 s each on one H100.", "HSE06 single point of the defect in the perfect supercell, with a search for lower electronic states, in our DFT code, 5 runs (481 atoms): 24 to 34 s each on one H100.", "HSE06 single point of the host alone in the perfect supercell, with a search for lower electronic states, in our DFT code (480 atoms): 27 s on one H100.", "dielectric-dependent r²SCAN hybrid single point of the defect in the perfect supercell, with a search for lower electronic states, in our DFT code (481 atoms): 29 s on one H100.", "dielectric-dependent r²SCAN hybrid single point of the host alone in the perfect supercell, with a search for lower electronic states, in our DFT code (480 atoms): 33 s on one H100."]}